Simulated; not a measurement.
{"formula": "RhPd6Cu", "space_group": "P4/mmm", "property": "orbital make-up of the electronic states", "method": {"name": "r²SCAN, with Löwdin's projections of the states", "program": "our DFT code", "known_error": "In our tests on 61 crystals, our DFT code and VASP agreed within 0.05 eV on a centre and 1 point on a share nine times in ten, but another choice of orbitals often changes a share by 10 to 60% of itself, and typically moves a centre by 0.1 eV, or by 0.3 for an early metal's d and 0.7 for a metal's p."}, "notes": ["Our DFT code projects the states on free atoms' orbitals, made orthogonal by Löwdin's method, and our own script averages over energy, so counts and shares are approximate.", "A shell's centre is the mean energy of the middle 80% of its filled states, over all its element's atoms, and its marks are the means around their 10% and 90% points. Its count includes its share of the bonds, so a formally empty shell has one too.", "Energies are from the Fermi level, and states are counted down to −12 eV. A shell may have gaps between its marks, so its centre is a mean and needn't be a level. Weight in a distant band can pull a mark far out, and the centre too.", "Densities of states are of both spins, and are converged to about 5%, except beside narrow peaks and in dips. Those at the Fermi level are averaged over about 0.1 eV, so beside a steep edge they take in its tail.", "The rest of the states lies in shells that aren't named, such as most elements' outer s, or in no orbital, as between the atoms. Most metals' empty p shells aren't projected on, so their neighbours' counts and shares take in part of that weight.", "The remaining notes are on the crystal's structure and ground state.", "r²SCAN can give a metal moments that are too large, or that the real one lacks, and can choose the wrong order."], "caution": "The crystal's structure or ground state is in some doubt; see the notes after the results.", "structure": {"cell": {"a": 3.872, "c": 7.723}, "sites": [["Rh", "1a", 0, 0, 0], ["Pd", "1c", 0.5, 0.5, 0], ["Pd", "1d", 0.5, 0.5, 0.5], ["Pd", "4i", 0, 0.5, 0.2533], ["Cu", "1b", 0, 0, 0.5]], "relaxed_in": "r²SCAN", "starting_structure": "a calculated one from the Alexandria database"}, "values": {"filled_shells": {"Rh 4d": {"electrons_per_atom": 8.2, "centre_eV": -2.48, "lower_mark_eV": -4.9, "upper_mark_eV": -0.4}, "Pd 4d": {"electrons_per_atom": 9.3, "centre_eV": -2.75, "lower_mark_eV": -4.8, "upper_mark_eV": -0.6}, "Cu 3d": {"electrons_per_atom": 9.8, "centre_eV": -1.94, "lower_mark_eV": -3.6, "upper_mark_eV": -0.8}}, "states_at_the_fermi_level_per_eV_per_atom": 0.96, "mean_states_per_eV_per_atom_in_ranges_from_the_fermi_level": {"−1.5 to 0 eV": 1.73, "−0.3 to 0 eV": 1.22, "0 to 0.3 eV": 0.85, "0 to 1.5 eV": 0.5}, "shares_at_the_fermi_level_percent": {"Pd 4d": 71, "Rh 4d": 18, "Cu 3d": 3, "the rest": 7}, "states_at_the_fermi_level_per_eV_per_atom_of_its_element": {"Rh 4d": 1.37, "Pd 4d": 0.91, "Cu 3d": 0.26}}, "ground_state": {"method": "r²SCAN", "program": "our DFT code", "energy_above_hull_meV_per_atom": 34, "magnetic_order": "ferromagnetic"}, "notes_on_the_results": {"notes": ["Within 1.5 eV of the Fermi level the density of states, per eV and atom and averaged over about 0.1 eV, is highest (2.09) at the lower end of that range. Within 1.5 eV of the Fermi level it is lowest (0.26) at +1.40 eV.", "The remaining notes are on the crystal's structure and ground state.", "The ground state leaves out spin–orbit coupling, which is strong on Rh, and can change or remove the moments, and with them the order and any gap."]}, "run_times": {"this_property": ["Our DFT code, r²SCAN single point with density of states (8 atoms, 405 k-points, 2,601-point k-mesh for the density of states, spin-polarised): 39 s on 16 vCPUs (AMD EPYC)."]}}